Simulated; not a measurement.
{"material": "Pnma PdGe(101) on P6₃/mmc AlTi₄N₃(0001)", "family": "joints between two conductors", "design": {"substrate": "AlTi4N3", "film": "PdGe", "fit": 1}, "method": "One abrupt interface between two stoichiometric slabs in vacuum, at 0 K, with the film strained to the substrate. Each crystal was relaxed beforehand in r²SCAN+rVV10 in VASP. The learned potential PET-MAD ranked its faces and endings, and with D3 chose the arrangement, and but for a ferromagnet set the film's thinning and inner displacements and each slab's far face, which DFT holds as they are. r²SCAN+rVV10 in our DFT code (PAW, 480 eV, dipole correction) relaxed up to 6 Å on each side of the interface, and the same atoms of each slab alone, for up to three pairs of endings. The values are those of the pair with the highest work of separation less what its two cuts cost in the potential.", "check_against_measurements": {"summary": "The works were compared with published values for 30 pairs. The 6 pairs of solid elements, whose values rest on estimated surface energies, were 0.27 J/m² off (root mean square), but the 24 of a metal on a carbide, nitride or boride, mostly measured as liquid drops and then raised by 28% (the median by which the solid metals' calculated surface energies exceed their liquids' measured surface tensions), were 1.3 J/m² too high on average, and their differences hardly beat predicting none (1.15 against 1.26 J/m²). The work functions of 41 faces, nearly all of elements, were 0.31 eV off, and 0.11 eV too low on average. Works between other compounds, and the distance, are unchecked. About a fifth of the library was added after this comparison: most of its magnets, ordered alloys and semimetals, every crystal of over 24 atoms, and those with Pr, Nd or a noble gas.", "properties": {"work of separation": {"bar": "missed, with an error in a change of 1.18 J/m², against a bar of 0.45 and 1.44 for predicting no change", "least_change_taken_as_resolved": "1.45 J/m²"}, "contact potential": {"bar": "missed, with an error in a change of 0.41 eV, against a bar of 0.30 and 0.82 for predicting no change", "least_change_taken_as_resolved": "0.45 eV"}}}, "known_limit": "Where a line on other endings gives only their values, their warnings weren't printed. Such an ending may have a field, charge in its bands, next to no gap or rearranged atoms, as about half of those in a test of junctions did.", "warnings": ["Nothing tests whether the two crystals would react, or whether this interface could be grown. Other faces, endings or oxygen contents can give very different values."], "substrate": {"formula": "AlTi4N3", "space_group": "P6_3/mmc", "lattice_lengths_A": [2.978, 2.978, 23.392], "face": "(0001)", "cells_in_the_ending": 1, "outer_planes_before_relaxing": "Ti, N at 1.2 Å, Ti at 2.4 Å", "bare_work_function_eV": 4.89}, "film": {"formula": "PdGe", "space_group": "Pnma", "lattice_lengths_A": [5.766, 3.518, 6.301], "face": "(101)", "cells_in_the_ending": 1, "outer_planes_before_relaxing": "Ge, Pd₂Ge at 0.8 Å, Pd₂Ge at 2.5 Å", "bare_work_function_eV": 4.82}, "fit": "3 cells of PdGe(101) on 12 of AlTi₄N₃(0001), with [10-1] along [1-210], in 92.2 Å² and 168 atoms; the film is strained by +4.6% and −2.2% in the plane and +0.0% along its normal", "values": {"work_of_separation_J_per_m2": 4.06, "shortest_distance_across_A": 2.47, "contact_potential_eV": -0.07}, "standard_errors": {"work_of_separation_J_per_m2": 0.05, "contact_potential_eV": 0.07, "shortest_distance_across_A": 0.04}, "definitions": {"work_of_separation_J_per_m2": "The energy to part the interface into two relaxed slabs, with the film still strained.", "shortest_distance_across_A": "The shortest distance between an atom of the substrate and one of the film.", "contact_potential_eV": "The film's work function less the substrate's, on the bare faces that join.", "standard_errors": "Rough allowances for tied endings, a field in a slab or charge in r²SCAN's bands. They aren't statistical, and leave out the method's own error."}, "search": ["the learned potential PET-MAD, with D3's dispersion, relaxed 32 placings of 4 pairs of endings, and has a work of separation of 4.48 J/m² for this one", "AlTi₄N₃ ends, before relaxing and in one cell of its face, in Ti, N at 1.2 Å, Ti at 2.4 Å", "PdGe ends, before relaxing and in one cell of its face, in Ge, Pd₂Ge at 0.8 Å, Pd₂Ge at 2.5 Å"], "other_endings": ["in the same DFT with PdGe ending in Pd₂Ge, Ge at 0.9 Å, Ge at 1.8 Å, Pd₂Ge at 2.6 Å, which ranks 0.10 J/m² behind: contact potential −0.21 eV and work of separation 3.96 J/m²", "another pair of endings ties with the first, in this ranking or in the potential's alone, so its values could have come first"], "bonding": "shortest distance across 2.47 Å (Ge–Ti, the film's atom first); contacts within 1.17 times their covalent radii and 0.7 Å of both atoms' shortest: Ge–Ti 17.4 per nm² at 2.47–3.17 Å, Pd–Ti 17.4 per nm² at 2.68–3.40 Å", "structure": {"cell_A": [[-4.468, -7.738, 0.0], [8.935, -5.159, 0.0], [0.0, 0.0, 35.84]], "symbols": "Al Ti N Ti N Ti N Ti Al Ti N Ti N Ti N Ti Al Ti N Ti N Ti N Ti Al Ti N Ti N Ti N Ti Al Ti N Ti N Ti N Ti Al Ti N Ti N Ti N Ti Al Ti N Ti N Ti N Ti Al Ti N Ti N Ti N Ti Al Ti N Ti N Ti N Ti Al Ti N Ti N Ti N Ti Al Ti N Ti N Ti N Ti Al Ti N Ti N Ti N Ti Ge Ge Pd Pd Pd Pd Ge Ge Ge Ge Pd Pd Pd Pd Ge Ge Ge Ge Pd Pd Pd Pd Ge Ge Ge Ge Pd Pd Pd Pd Ge Ge Ge Ge Pd Pd Pd Pd Ge Ge Ge Ge Pd Pd Pd Pd Ge Ge Ge Ge Pd Pd Pd Pd Ge Ge Ge Ge Pd Pd Pd Pd Ge Ge Ge Ge Pd Pd Pd Pd Ge Ge", "substrate_atoms": 96, "positions_from_the_learned_potential_A": [[-0.0, -6.88, 6.55], [-1.49, -7.74, 8.77], [-1.49, -6.02, 9.92], [-0.01, -6.88, 11.12], [-1.49, -7.74, 12.35], [-1.51, -6.0, 13.58], [0.02, -6.89, 14.73], [-1.47, -7.72, 15.79], [-1.49, -4.3, 6.55], [5.95, -10.32, 8.77], [5.95, -8.6, 9.92], [-1.5, -4.3, 11.12], [5.95, -10.31, 12.36], [5.95, -8.6, 13.65], [-1.5, -4.27, 14.83], [-2.97, -5.15, 15.98], [4.46, -9.46, 6.55], [2.97, -10.32, 8.77], [2.97, -8.6, 9.92], [4.46, -9.46, 11.12], [2.98, -10.31, 12.36], [2.99, -8.61, 13.65], [4.45, -9.47, 14.88], [2.93, -10.39, 16.02], [2.97, -6.88, 6.55], [1.48, -7.74, 8.77], [1.49, -6.02, 9.92], [2.97, -6.88, 11.12], [1.5, -7.75, 12.35], [1.51, -6.03, 13.6], [2.99, -6.88, 14.82], [1.49, -7.71, 15.95], [1.49, -4.3, 6.55], [-0.0, -5.16, 8.77], [-0.0, -3.44, 9.92], [1.48, -4.3, 11.12], [0.0, -5.16, 12.35], [-0.01, -3.42, 13.62], [1.49, -4.32, 14.8], [-0.02, -5.2, 15.82], [-0.0, -1.72, 6.55], [7.44, -7.74, 8.77], [7.44, -6.02, 9.92], [-0.01, -1.72, 11.12], [7.44, -7.74, 12.37], [7.44, -6.04, 13.62], [-0.01, -1.73, 14.83], [7.44, -7.72, 16.05], [5.95, -6.88, 6.55], [4.46, -7.74, 8.77], [4.46, -6.02, 9.92], [5.95, -6.88, 11.12], [4.46, -7.74, 12.37], [4.46, -6.03, 13.62], [5.94, -6.9, 14.85], [4.44, -7.75, 16.03], [4.46, -4.3, 6.55], [2.97, -5.16, 8.77], [2.97, -3.44, 9.92], [4.46, -4.3, 11.12], [2.99, -5.16, 12.35], [2.96, -3.46, 13.61], [4.45, -4.28, 14.79], [3.0, -5.14, 16.02], [2.97, -1.72, 6.55], [1.48, -2.58, 8.77], [1.49, -0.86, 9.92], [2.97, -1.72, 11.12], [1.48, -2.58, 12.35], [1.46, -0.86, 13.59], [2.94, -1.73, 14.73], [1.46, -2.62, 15.97], [-2.98, -6.88, 6.55], [8.93, -5.16, 8.77], [4.46, -11.18, 9.92], [-2.99, -6.88, 11.12], [8.92, -5.15, 12.36], [4.47, -11.16, 13.64], [-2.98, -6.87, 14.78], [-4.41, -7.76, 15.94], [7.44, -4.3, 6.55], [5.95, -5.16, 8.77], [5.95, -3.44, 9.92], [7.44, -4.3, 11.12], [5.96, -5.16, 12.36], [1.48, -11.16, 13.61], [2.99, -12.04, 14.78], [5.96, -5.12, 15.87], [1.49, -9.46, 6.55], [4.46, -2.58, 8.77], [-0.0, -8.6, 9.92], [1.48, -9.46, 11.12], [4.46, -2.59, 12.35], [0.02, -8.61, 13.59], [1.49, -9.46, 14.84], [-0.07, -10.26, 15.92], [6.06, -4.91, 29.29], [3.52, -9.3, 28.8], [4.04, -11.85, 28.53], [4.82, -7.05, 28.39], [5.35, -9.57, 26.94], [6.14, -4.76, 26.83], [6.64, -7.33, 26.77], [4.08, -11.77, 26.12], [3.69, -9.0, 25.14], [5.58, -5.73, 24.5], [6.12, -8.23, 24.33], [2.4, -11.25, 24.3], [7.33, -6.01, 22.68], [3.68, -9.01, 22.67], [4.24, -11.52, 22.54], [6.1, -8.25, 21.82], [5.73, -5.48, 20.69], [3.07, -10.11, 20.34], [3.88, -12.55, 20.3], [4.31, -7.96, 20.09], [4.55, -10.62, 18.31], [5.26, -6.17, 18.25], [6.04, -8.61, 18.14], [7.55, -5.03, 17.98], [0.1, -1.47, 29.29], [-2.43, -5.86, 28.8], [-1.92, -8.41, 28.53], [-1.14, -3.61, 28.39], [-0.61, -6.13, 26.94], [0.18, -1.32, 26.83], [0.68, -3.89, 26.77], [-1.87, -8.33, 26.12], [-2.26, -5.56, 25.14], [-0.37, -2.29, 24.5], [0.17, -4.79, 24.33], [-3.56, -7.81, 24.3], [1.48, -2.53, 22.75], [-2.28, -5.51, 22.65], [-1.68, -8.0, 22.51], [0.16, -4.79, 21.91], [-0.2, -2.07, 20.94], [-2.69, -6.41, 20.1], [-2.23, -8.98, 20.29], [-1.38, -4.21, 20.04], [-0.9, -6.57, 18.23], [-0.01, -1.91, 18.46], [0.43, -4.32, 18.1], [-2.17, -8.8, 17.88], [3.08, -3.19, 29.29], [0.54, -7.58, 28.8], [1.06, -10.13, 28.53], [1.84, -5.33, 28.39], [2.37, -7.85, 26.94], [3.16, -3.04, 26.83], [3.66, -5.61, 26.77], [1.11, -10.05, 26.12], [0.72, -7.28, 25.14], [2.61, -4.01, 24.5], [3.15, -6.51, 24.33], [-0.58, -9.53, 24.3], [4.47, -4.36, 22.68], [0.77, -7.27, 22.65], [1.24, -9.79, 22.53], [3.14, -6.54, 21.8], [2.71, -3.75, 20.92], [0.21, -8.07, 20.07], [0.54, -10.62, 20.29], [1.42, -5.82, 20.05], [1.9, -9.07, 18.32], [2.8, -3.52, 18.41], [2.81, -6.76, 18.15], [5.3, -3.63, 17.97]], "relaxed_positions_A": [[-0.0, -6.88, 6.55], [-1.49, -7.74, 8.77], [-1.49, -6.02, 9.92], [-0.01, -6.88, 11.12], [-1.5, -7.74, 12.35], [-1.5, -6.01, 13.58], [0.02, -6.89, 14.77], [-1.47, -7.72, 15.84], [-1.49, -4.3, 6.55], [5.95, -10.32, 8.77], [5.95, -8.6, 9.92], [-1.5, -4.3, 11.12], [5.95, -10.31, 12.36], [5.95, -8.6, 13.65], [-1.5, -4.27, 14.85], [-2.96, -5.15, 16.0], [4.46, -9.46, 6.55], [2.97, -10.32, 8.77], [2.97, -8.6, 9.92], [4.46, -9.46, 11.12], [2.98, -10.32, 12.37], [2.98, -8.61, 13.66], [4.46, -9.47, 14.9], [2.95, -10.36, 16.03], [2.97, -6.88, 6.55], [1.48, -7.74, 8.77], [1.49, -6.02, 9.92], [2.97, -6.88, 11.12], [1.5, -7.74, 12.36], [1.5, -6.03, 13.61], [2.97, -6.88, 14.84], [1.48, -7.71, 15.97], [1.49, -4.3, 6.55], [-0.0, -5.16, 8.77], [-0.0, -3.44, 9.92], [1.48, -4.3, 11.12], [0.0, -5.15, 12.35], [-0.02, -3.42, 13.62], [1.49, -4.31, 14.82], [-0.01, -5.19, 15.83], [-0.0, -1.72, 6.55], [7.44, -7.74, 8.77], [7.44, -6.02, 9.92], [-0.01, -1.72, 11.12], [7.44, -7.74, 12.37], [7.44, -6.03, 13.63], [-0.0, -1.72, 14.85], [7.43, -7.7, 16.04], [5.95, -6.88, 6.55], [4.46, -7.74, 8.77], [4.46, -6.02, 9.92], [5.95, -6.88, 11.12], [4.46, -7.74, 12.38], [4.46, -6.02, 13.63], [5.94, -6.89, 14.86], [4.45, -7.73, 16.04], [4.46, -4.3, 6.55], [2.97, -5.16, 8.77], [2.97, -3.44, 9.92], [4.46, -4.3, 11.12], [2.99, -5.16, 12.36], [2.96, -3.45, 13.62], [4.46, -4.27, 14.82], [3.0, -5.14, 16.01], [2.97, -1.72, 6.55], [1.48, -2.58, 8.77], [1.49, -0.86, 9.92], [2.97, -1.72, 11.12], [1.48, -2.58, 12.36], [1.46, -0.86, 13.61], [2.94, -1.72, 14.78], [1.47, -2.61, 15.98], [-2.98, -6.88, 6.55], [8.93, -5.16, 8.77], [4.46, -11.18, 9.92], [-2.99, -6.88, 11.12], [8.92, -5.15, 12.36], [4.48, -11.16, 13.65], [-2.97, -6.86, 14.83], [-4.43, -7.76, 15.96], [7.44, -4.3, 6.55], [5.95, -5.16, 8.77], [5.95, -3.44, 9.92], [7.44, -4.3, 11.12], [5.95, -5.16, 12.37], [1.48, -11.16, 13.61], [3.0, -12.03, 14.82], [5.96, -5.13, 15.9], [1.49, -9.46, 6.55], [4.46, -2.58, 8.77], [-0.0, -8.6, 9.92], [1.48, -9.46, 11.12], [4.46, -2.59, 12.36], [0.02, -8.59, 13.6], [1.5, -9.45, 14.85], [-0.03, -10.26, 15.94], [6.04, -4.94, 29.35], [3.51, -9.33, 28.86], [4.02, -11.88, 28.59], [4.8, -7.08, 28.45], [5.33, -9.6, 27.0], [6.12, -4.79, 26.89], [6.62, -7.36, 26.83], [4.07, -11.8, 26.18], [3.68, -9.03, 25.2], [5.57, -5.76, 24.56], [6.11, -8.26, 24.39], [2.38, -11.28, 24.36], [7.33, -6.02, 22.73], [3.68, -9.05, 22.73], [4.24, -11.55, 22.58], [6.09, -8.29, 21.88], [5.7, -5.51, 20.75], [3.08, -10.12, 20.35], [3.85, -12.58, 20.32], [4.33, -7.93, 20.15], [4.54, -10.64, 18.29], [5.24, -6.17, 18.27], [6.04, -8.6, 18.14], [7.55, -5.09, 18.0], [0.08, -1.5, 29.35], [-2.45, -5.89, 28.86], [-1.93, -8.44, 28.59], [-1.15, -3.64, 28.45], [-0.62, -6.16, 27.0], [0.17, -1.35, 26.89], [0.67, -3.92, 26.83], [-1.89, -8.36, 26.18], [-2.28, -5.59, 25.2], [-0.39, -2.32, 24.56], [0.15, -4.82, 24.39], [-3.58, -7.84, 24.36], [1.45, -2.59, 22.81], [-2.28, -5.54, 22.72], [-1.72, -8.06, 22.56], [0.14, -4.81, 21.94], [-0.23, -2.11, 20.97], [-2.71, -6.48, 20.16], [-2.27, -9.07, 20.33], [-1.45, -4.26, 20.07], [-0.92, -6.6, 18.29], [-0.02, -1.97, 18.46], [0.41, -4.4, 18.15], [-2.17, -8.83, 17.93], [3.06, -3.22, 29.35], [0.53, -7.61, 28.86], [1.05, -10.16, 28.59], [1.82, -5.36, 28.45], [2.36, -7.88, 27.0], [3.14, -3.07, 26.89], [3.65, -5.64, 26.83], [1.09, -10.08, 26.18], [0.7, -7.31, 25.2], [2.59, -4.04, 24.56], [3.13, -6.54, 24.39], [-0.6, -9.56, 24.36], [4.45, -4.35, 22.73], [0.74, -7.28, 22.73], [1.22, -9.8, 22.57], [3.11, -6.58, 21.88], [2.7, -3.81, 20.94], [0.15, -8.14, 20.15], [0.53, -10.66, 20.32], [1.4, -5.94, 20.1], [1.93, -9.06, 18.33], [2.8, -3.57, 18.4], [2.79, -6.71, 18.14], [5.3, -3.62, 17.99]], "largest_force_eV_per_A": 0.051}, "run_times": ["structure search with the learned potential PET-MAD and D3 (168 atoms): 283 s on 16 vCPUs (AMD EPYC).", "r²SCAN+rVV10 relaxation of a slab in our DFT code, 5 runs (72 to 168 atoms): 56 to 366 s each on 16 vCPUs (AMD EPYC, Intel Xeon).", "r²SCAN+rVV10 single point of a slab in our DFT code, 2 runs (168 atoms): 200 to 245 s each on 60 vCPUs (AMD EPYC).", "r²SCAN+rVV10 single point of a slab in our DFT code, 3 runs (72 to 96 atoms): 61 to 141 s each on 16 vCPUs (AMD EPYC, Intel Xeon)."]}